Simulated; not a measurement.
{"formula": "GeSbSe", "space_group": "Pnna", "property": "lattice thermal conductivity", "of": {"temperature_K": 600}, "method": {"name": "the phonons' Boltzmann equation with three-phonon, four-phonon and isotope scattering, and wave-like tunnelling between branches, on forces from r²SCAN+rVV10", "program": "The DFT code, phono3py 4.13 and FourPhonon 1.3, with our own scripts for the force constants", "known_error": "In our test of r²SCAN+rVV10 near 300 K on 14 crystals of layers or chains, and none of molecules, it was typically a factor of 1.4 from the measured value, and mostly too high."}, "notes": ["The crystal is taken as perfectly ordered, and any mixing of its elements on one kind of site, as in a solid solution, would usually lower the conductivity, and greatly if their masses differ widely.", "The conductivity is a mean over directions, for the perfect lattice as it is at 0 K, whether or not that survives to this temperature.", "The force constants were fitted to the forces in 58 randomly displaced supercells, with Born charges found by perturbation theory with r²SCAN.", "Across weak bonds the value is the least sure: in three layered crystals, other random supercells moved it by 11 to 24%, and the ratio of the best direction to the worst by up to 37%.", "The strongest bonds set the cubic forces' share, which says little of a loosely held atom.", "The carriers' medians are weighted by the heat that each mode carries, and that of the free path needn't be the product of the other two. These medians follow whichever modes still carry the heat, so more scattering can raise them.", "The carriers' speed along a direction is only its part that way, and the figures that name no direction are of the mean.", "Branches are counted from the lowest at each wavevector.", "The phonons' mesh has 275 wavevectors, and a listed mode's share of the heat is that of all its equivalent wavevectors together. The modes nearest Γ also stand for the longer waves that the mesh misses, so their shares, and those of the lowest frequencies, depend on the mesh. The four-phonon rates are sampled at random, so the lifetime and share of a mode that is scattered mostly that way can be far off.", "Tunnelling between branches is in the conductivity, and is left out of the shares of the heat and of the medians.", "An element's sites are numbered in the order in which the structure lists them.", "Wavevectors q are in the reciprocal axes of the conventional cell.", "The values leave out spin–orbit coupling.", "The remaining notes are on the crystal's structure and ground state.", "The gap in r²SCAN+rVV10 is typically 20 to 30% too narrow, by our tests."], "caution": "Some of these results are doubtful; see the notes after them.", "values": {"conductivity_W_per_m_K": 0.92, "conductivity_by_axis_W_per_m_K": {"a": 1.1, "b": 1.3, "c": 0.3}, "isotopically_pure_conductivity_W_per_m_K": 0.93, "conductivity_in_100_nm_grains_W_per_m_K": 0.69, "conductivity_by_axis_within_one_100_nm_grain_W_per_m_K": {"a": 0.84, "b": 1.0, "c": 0.2}, "frequency_below_which_heat_is_carried_in_100_nm_grains_cm-1": {"50%": 30, "90%": 96}, "percent_of_heat_by_the_lowest_three_branches_in_100_nm_grains": 48, "lattice_thermal_diffusivity_mm2_per_s": 0.67, "isochoric_heat_capacity_MJ_per_m3_K": 1.38, "heat_carriers": {"median_free_path_nm": 27, "median_speed_km_per_s": 1.4, "median_lifetime_ps": 15, "percent_of_heat_capacity_that_carries_half_the_heat": 0.57}, "heat_carriers_along_the_best_direction": {"median_speed_km_per_s": 1.3, "median_lifetime_ps": 13, "percent_of_heat_capacity_that_carries_half_the_heat": 0.4}, "heat_carriers_along_the_worst_direction": {"median_speed_km_per_s": 0.97, "median_lifetime_ps": 41, "percent_of_heat_capacity_that_carries_half_the_heat": 0.06}, "frequency_below_which_heat_is_carried_cm-1": {"50%": 22, "90%": 89}, "percent_of_heat_by_frequency_cm-1": {"0 to 20": 40, "20 to 40": 37, "40 to 60": 6, "60 to 80": 5, "80 to 100": 6, "100 to 120": 3, "over 120": 3}, "percent_of_heat_by_branch": {"1": 13, "2": 25, "3": 22, "4": 2, "5": 2, "6": 7, "7 to 72": 29}, "modes_that_carry_the_most_heat": [{"branch": 3, "at": "q = (0, 1/5, 0)", "equivalent_wavevectors": 2, "frequency_cm-1": 21, "speed_km_per_s": 3.1, "lifetime_ps": 42, "percent_of_heat": 4.4}, {"branch": 3, "at": "q = (1/11, 0, 0)", "equivalent_wavevectors": 2, "frequency_cm-1": 18, "speed_km_per_s": 3.1, "lifetime_ps": 46, "percent_of_heat": 4.2}, {"branch": 2, "at": "q = (1/11, 1/5, 1/5)", "equivalent_wavevectors": 8, "frequency_cm-1": 14, "speed_km_per_s": 1.4, "lifetime_ps": 58, "percent_of_heat": 3.5}, {"branch": 2, "at": "q = (1/11, 1/5, 0)", "equivalent_wavevectors": 4, "frequency_cm-1": 13, "speed_km_per_s": 1.6, "lifetime_ps": 82, "percent_of_heat": 3.5}, {"branch": 3, "at": "q = (0, 1/5, 1/5)", "equivalent_wavevectors": 4, "frequency_cm-1": 22, "speed_km_per_s": 2.7, "lifetime_ps": 25, "percent_of_heat": 3.1}, {"branch": 3, "at": "q = (1/11, 0, 1/5)", "equivalent_wavevectors": 4, "frequency_cm-1": 20, "speed_km_per_s": 2.5, "lifetime_ps": 27, "percent_of_heat": 2.7}, {"branch": 2, "at": "q = (1/11, 0, 1/5)", "equivalent_wavevectors": 4, "frequency_cm-1": 15, "speed_km_per_s": 2.1, "lifetime_ps": 34, "percent_of_heat": 2.5}, {"branch": 2, "at": "q = (1/11, 0, 0)", "equivalent_wavevectors": 2, "frequency_cm-1": 14, "speed_km_per_s": 2.3, "lifetime_ps": 49, "percent_of_heat": 2.5}], "heat_capacity_weighted_anharmonic_linewidth_percent_of_frequency": 3.2, "that_linewidth_without_four_phonon_scattering_percent": 1.7, "cubic_forces_at_classical_thermal_displacements_percent_of_harmonic": 24, "four_phonon_percent_of_heat_carrying_phonons_scattering": 22, "tunnelling_percent_of_conductivity": 12}, "structure": {"cell": {"a": 5.364, "b": 10.746, "c": 12.353}, "sites": [["Ge", "4c", 0.25, 0, 0.2419], ["Ge", "4d", 0.68, 0.25, 0.25], ["Sb", "8e", 0.0741, 0.5995, 0.8819], ["Se", "8e", 0.075, 0.6464, 0.3803]], "relaxed_in": "r²SCAN+rVV10", "starting_structure": "a guess, made by putting other elements into another crystal's structure, and relaxing or resizing it with learned potentials"}, "ground_state": {"method": "r²SCAN+rVV10", "program": "dft", "energy_above_hull_meV_per_atom": 14, "magnetic_order": "none"}, "notes_on_the_results": {"notes": ["The conductivity would be 31% higher without four-phonon scattering, and 1% lower in the relaxation-time approximation.", "Our own correction for the longest sound waves, which phono3py's mesh samples poorly, gives 14% of the conductivity.", "The grains' walls are taken to scatter every phonon. The conductivity in grains includes 0.11 W/(m K) of tunnelling, which was calculated again with the walls' scattering added to the modes' widths. The values by axis within one grain include tunnelling.", "Tunnelling isn't calculated again for the mean values without four-phonon scattering and with one isotope of each element, but is held at 0.11 W/(m K).", "By the fitted force constants, the lowest optical mode at Γ is 23 cm⁻¹, moving the atoms mostly along b, with 43% of its kinetic energy on Se, 30% on Ge (16% on Ge2 and 13% on Ge1) and 27% on Sb; and the lowest mode of the waves that double the cell, at q = (0, 0, 1/2), is 12 cm⁻¹, with 45% of its kinetic energy on Sb, 28% on Se and 27% on Ge (13% on Ge2 and 13% on Ge1). Under 40 cm⁻¹ the fit can be off by tens of cm⁻¹, and can hide a weak instability. A mode can be low because its atoms are heavy, so these shares needn't show which atom is held most loosely.", "In its harmonic spectrum, by frozen waves, a mode at Γ or on the zone's boundary is too soft, beside the calculation's noise, to be sure of its frequency or that it's real."]}, "run_times": {"this_property": ["Drawing of randomly displaced supercells: 1 s on 4 vCPUs (AMD EPYC).", "r²SCAN+rVV10 single point, 62 runs: from 21 s (72 atoms, 3 k-points) to 2.9 min (120 atoms, 2×2×2 k-mesh) on 16 vCPUs, summing to 57 min.", "r²SCAN DFPT permittivity and Born charges with their ground state (24 atoms, 32 k-points, further k-points of its own for the field's response): 4.8 min on 16 vCPUs (Intel Xeon).", "phono3py and FourPhonon, phonon Boltzmann transport with three-phonon scattering and randomly sampled four-phonon processes, after a fit of force constants to given forces (24 atoms, 275 three-phonon q-points): 3.2 min on 16 vCPUs (AMD EPYC).", "Together these used 17 vCPU-hours."]}}